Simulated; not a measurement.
{"formula": "Rb2PtH4", "space_group": "P4_2/mnm", "property": "Bader charges", "method": {"name": "r²SCAN, with Bader's analysis of the density", "program": "our DFT code", "known_error": "In our tests on over 100 crystals, our DFT code's and VASP's mean charges of an element differed by 0.01 e in the median, and by about 0.3 e at most, in perchlorates, where our DFT code's match a calculation with all the electrons."}, "notes": ["A Bader charge is not an oxidation state: in a salt it's usually smaller, and in an alloy it also counts how the atoms share the space.", "Our own script averages the atoms' charges, and gives any maximum of the density on a bond between two like atoms of a non-metal or metalloid to those atoms.", "The values leave out spin–orbit coupling.", "The remaining notes are on the crystal's structure and ground state.", "The gap in r²SCAN is typically 20 to 30% too narrow, by our tests.", "With spin–orbit coupling a gap in r²SCAN is usually too narrow, so it needn't be nearer the real one than the gap without."], "values": {"mean_charges_e": {"Rb": 0.82, "Pt": -0.24, "H": -0.35}, "mean_basin_volumes_Å3": {"Rb": 29.6, "Pt": 31.0, "H": 11.1}}, "structure": {"cell": {"a": 5.866, "c": 8.422}, "sites": [["Rb", "4d", 0, 0.5, 0.25], ["Pt", "2a", 0, 0, 0], ["H", "4e", 0, 0, 0.1957], ["H", "4f", 0.1988, 0.1988, 0]], "relaxed_in": "r²SCAN", "starting_structure": "a calculated one from the Materials Project"}, "ground_state": {"method": "r²SCAN", "program": "our DFT code", "energy_above_hull_meV_per_atom": 0, "magnetic_order": "none"}, "notes_on_the_results": {"notes": ["The basins leave out 7% of the cell, where the density is under 0.001 electrons per bohr³."]}, "run_times": {"this_property": ["Our DFT code, r²SCAN single point with Bader charges (14 atoms, 150 k-points): 9 s on 4 vCPUs (AMD EPYC)."]}}